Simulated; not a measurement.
{"formula": "Ca2PtCu4Ge3", "space_group": "P-4m2", "property": "relaxed structure and formation energy", "method": {"name": "r²SCAN", "program": "dft", "known_error": "On alloys and other crystals with few anions or none in our tests, it missed measured formation enthalpies by 0.05 eV per atom and volumes by 1.5% on average. Its competing phases and elements may have used any of our builds. Put on one zero, their energies agreed within 0.13 meV per atom in nine of ten, but about one magnetic run in fifty ended in another state."}, "notes": ["A learned potential took the relaxation's first steps, and DFT finished it. No distortion of lower symmetry was looked for, except any that an order of spins or orbitals brings, so the crystal may be unstable against one.", "The values with spin–orbit coupling rest on a further run, with no atom moved. All the others leave it out.", "The hull is built from a list of measured and predicted phases of these elements, in the same method. Most of those were relaxed by a learned potential and then loosely by DFT, which in a few left the potential's cell as it was.", "In our tests the cohesive energies of 22 transition metals missed by 0.4 eV per atom on average, and a compound carries its elements' errors in proportion.", "The states at the Fermi level are averaged over about 0.1 eV.", "A label such as Cu1 counts that element's sites, in the structure's order.", "The formation energy is relative to fcc Ca, fcc Pt, fcc Cu and diamond Ge.", "Our list of phases has no other structure of this formula, so none was compared."], "structure": {"cell": {"a": 4.084, "c": 10.279}, "sites": [["Ca", "2g", 0, 0.5, 0.2518], ["Pt", "1a", 0, 0, 0], ["Cu", "1c", 0.5, 0.5, 0.5], ["Cu", "1d", 0, 0, 0.5], ["Cu", "2g", 0, 0.5, 0.8584], ["Ge", "1b", 0.5, 0.5, 0], ["Ge", "2g", 0, 0.5, 0.6288]], "relaxed_in": "r²SCAN", "before_relaxation": {"source": "a calculated one from the Alexandria database", "space_group": "P-4m2", "cell": {"a": 4.066, "c": 10.65}, "sites": [["Ca", "2g", 0, 0.5, 0.2505], ["Pt", "1a", 0, 0, 0], ["Cu", "1c", 0.5, 0.5, 0.5], ["Cu", "1d", 0, 0, 0.5], ["Cu", "2g", 0, 0.5, 0.8546], ["Ge", "1b", 0.5, 0.5, 0], ["Ge", "2g", 0, 0.5, 0.6309]]}}, "values": {"formation_energy_eV_per_atom": -0.402, "energy_above_hull_meV_per_atom": 99, "cohesive_energy_eV_per_atom": 4.11, "band_gap_eV": 0.0, "states_at_fermi_level_per_eV_per_atom": 0.36, "unenhanced_sommerfeld_coefficient_mJ_per_K2_per_mol_of_atoms": 0.86, "density_g_per_cm3": 7.24, "volume_Å3_per_atom": 17.14, "magnetic_order": "none", "formation_energy_with_spin_orbit_eV_per_atom": -0.395, "band_gap_with_spin_orbit_eV": 0.0, "states_at_fermi_level_with_spin_orbit_per_eV_per_atom": 0.37, "dimensions_of_bonding": 3, "is_polar": false, "nearest_neighbours_Å": {"Cu–Ge": 2.36, "Pt–Cu": 2.51, "Ca–Cu": 3.1}, "neighbours": {"Ca": "8 Cu (4 at 3.10 and 4 at 3.27 Å), 6 Ge (4 at 3.14 and 2 at 3.30 Å) and 2 Pt at 3.30 Å [1 more Ge at 3.88 Å]", "Pt": "4 Cu at 2.51 Å, 4 Ge at 2.89 Å and 4 Ca at 3.30 Å [distorted cuboctahedron]", "Cu1 and Cu2": "4 Ge at 2.43 Å, 4 Cu at 2.89 Å and 4 Ca at 3.27 Å", "Cu3": "3 Ge (1 at 2.36 and 2 at 2.51 Å), 2 Pt at 2.51 Å and 4 Ca at 3.10 Å", "Ge1": "4 Cu at 2.51 Å, 4 Pt at 2.89 Å and 4 Ca at 3.30 Å [distorted cuboctahedron]", "Ge2": "5 Cu (1 at 2.36 and 4 at 2.43 Å) and 4 Ca at 3.14 Å"}, "shortest_distances_of_other_pairs_Å": {"Ge–Ge": 3.92}, "lowest_mixture_of_other_formulas": [{"formula": "CaCu2Ge2", "space_group": "I4/mmm", "share_of_atoms": 0.5, "formation_energy_eV_per_atom": -0.414, "structure_is_from": "the Materials Project"}, {"formula": "CaPtGe", "space_group": "Pnma", "share_of_atoms": 0.3, "formation_energy_eV_per_atom": -0.979, "structure_is_from": "the Materials Project"}, {"formula": "Cu", "share_of_atoms": 0.2}], "energy_above_that_mixture_meV_per_atom": 99}, "notes_on_the_results": {"notes": ["No lower state came from starting with parallel spins."]}, "run_times": {"relaxation_and_ground_state": ["The learned potential PET-MAD, first guess at the structure, which DFT may not use (10 atoms): 8 s on 4 vCPUs (AMD EPYC).", "r²SCAN single point, 5 runs (10 atoms): from 18 s (196 k-points, light settings) to 46 s (196 k-points, spin-polarised, light settings) on 4 vCPUs (Intel Xeon), summing to 2.7 min.", "r²SCAN relaxation, 2 runs (10 atoms, 5 steps): 21 s (486 k-points) and 30 s (256 k-points) on 16 vCPUs (Intel Xeon).", "r²SCAN single point with band energies (10 atoms, 256 k-points, bands at 148 k-points): 15 s on 16 vCPUs (Intel Xeon).", "r²SCAN single point with density of states (10 atoms, 147 k-points, 1,176-point k-mesh for the density of states): 46 s on 4 vCPUs (Intel Xeon).", "r²SCAN+SOC single point with density of states (10 atoms, 147 k-points, 1,176-point k-mesh for the density of states): 53 s on 16 vCPUs (Intel Xeon).", "Together these used 46 vCPU-minutes."]}}